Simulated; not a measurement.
{"formula": "AuTe2S", "space_group": "P-1", "property": "lattice thermal conductivity", "of": {"temperature_K": 300}, "method": {"name": "the phonons' Boltzmann equation with three-phonon, four-phonon and isotope scattering but none by electrons, and wave-like tunnelling between branches, on forces from r²SCAN+rVV10", "program": "The DFT code, phono3py 4.13 and FourPhonon 1.3, with our own scripts for the force constants", "known_error": "In our test on six metals, against the lattice's part in published calculations that have the electrons' scattering, three came within 15% and three were about 2 to 4 times too high, and four carbides and nitrides that we checked for their high values were 4 to 9 times too high."}, "notes": ["The crystal is taken as perfectly ordered, and any mixing of its elements on one kind of site, as in a solid solution, would usually lower the conductivity, and greatly if their masses differ widely.", "The conductivity is a mean over directions, for the perfect lattice as it is at 0 K, whether or not that survives to this temperature.", "The force constants were fitted to the forces in 178 randomly displaced supercells, without the long-range forces of Born charges, which need a gap.", "Across weak bonds the value is the least sure: in three layered crystals, other random supercells moved it by 11 to 24%, and the ratio of the best direction to the worst by up to 37%.", "The strongest bonds set the cubic forces' share, which says little of a loosely held atom.", "The carriers' medians are weighted by the heat that each mode carries, and that of the free path needn't be the product of the other two. These medians follow whichever modes still carry the heat, so more scattering can raise them.", "The carriers' speed along a direction is only its part that way, and the figures that name no direction are of the mean.", "Branches are counted from the lowest at each wavevector.", "The phonons' mesh has 1,309 wavevectors, and a listed mode's share of the heat is that of all its equivalent wavevectors together. The modes nearest Γ also stand for the longer waves that the mesh misses, so their shares, and those of the lowest frequencies, depend on the mesh.", "Tunnelling between branches is in the conductivity, and is left out of the shares of the heat and of the medians.", "An element's sites are numbered in the order in which the structure lists them.", "The heat capacity and the diffusivity too are the vibrations' alone.", "The supercells' electrons are smeared by 0.2 eV, which weakens any anomaly that comes from the Fermi surface.", "Wavevectors q are in the reciprocal axes of the conventional cell.", "The values leave out spin–orbit coupling."], "caution": "Some of these results are doubtful; see the notes after them.", "values": {"conductivity_W_per_m_K": 0.96, "conductivity_by_axis_W_per_m_K": {"a": 1.6, "b": 0.94, "c": 0.59}, "principal_conductivities_W_per_m_K": [0.47, 0.78, 1.6], "isotopically_pure_conductivity_W_per_m_K": 0.96, "conductivity_in_100_nm_grains_W_per_m_K": 0.83, "conductivity_by_axis_within_one_100_nm_grain_W_per_m_K": {"a": 1.4, "b": 0.84, "c": 0.49}, "frequency_below_which_heat_is_carried_in_100_nm_grains_cm-1": {"50%": 30, "90%": 78}, "percent_of_heat_by_the_lowest_three_branches_in_100_nm_grains": 71, "lattice_thermal_diffusivity_mm2_per_s": 0.64, "isochoric_heat_capacity_MJ_per_m3_K": 1.5, "heat_carriers": {"median_free_path_nm": 10, "median_speed_km_per_s": 1.3, "median_lifetime_ps": 7.2, "percent_of_heat_capacity_that_carries_half_the_heat": 2.4}, "heat_carriers_along_the_best_direction": {"median_speed_km_per_s": 1.2, "median_lifetime_ps": 7.1, "percent_of_heat_capacity_that_carries_half_the_heat": 1.8}, "heat_carriers_along_the_worst_direction": {"median_speed_km_per_s": 0.62, "median_lifetime_ps": 9.1, "percent_of_heat_capacity_that_carries_half_the_heat": 0.89}, "frequency_below_which_heat_is_carried_cm-1": {"50%": 27, "90%": 72}, "percent_of_heat_by_frequency_cm-1": {"0 to 20": 33, "20 to 40": 39, "40 to 60": 15, "60 to 80": 4, "80 to 100": 3, "100 to 120": 1, "over 120": 4}, "percent_of_heat_by_branch": {"1": 25, "2": 29, "3": 21, "4": 7, "5": 4, "6": 2, "7 to 24": 12}, "modes_that_carry_the_most_heat": [{"branch": 3, "at": "q = (1/17, 0, 0)", "equivalent_wavevectors": 2, "frequency_cm-1": 14, "speed_km_per_s": 2.9, "lifetime_ps": 32, "percent_of_heat": 1.6}, {"branch": 3, "at": "q = (1/17, −1/11, 0)", "equivalent_wavevectors": 2, "frequency_cm-1": 15, "speed_km_per_s": 2.8, "lifetime_ps": 32, "percent_of_heat": 1.6}, {"branch": 3, "at": "q = (0, 0, 1/7)", "equivalent_wavevectors": 2, "frequency_cm-1": 12, "speed_km_per_s": 2.2, "lifetime_ps": 31, "percent_of_heat": 1.1}, {"branch": 2, "at": "q = (0, 1/11, −1/7)", "equivalent_wavevectors": 2, "frequency_cm-1": 10, "speed_km_per_s": 2.0, "lifetime_ps": 37, "percent_of_heat": 1.0}, {"branch": 2, "at": "q = (1/17, 0, 0)", "equivalent_wavevectors": 2, "frequency_cm-1": 8, "speed_km_per_s": 1.6, "lifetime_ps": 57, "percent_of_heat": 0.9}, {"branch": 3, "at": "q = (0, 1/11, −1/7)", "equivalent_wavevectors": 2, "frequency_cm-1": 13, "speed_km_per_s": 2.2, "lifetime_ps": 26, "percent_of_heat": 0.9}, {"branch": 2, "at": "q = (0, 0, 1/7)", "equivalent_wavevectors": 2, "frequency_cm-1": 9, "speed_km_per_s": 1.7, "lifetime_ps": 40, "percent_of_heat": 0.8}, {"branch": 2, "at": "q = (0, 1/11, 0)", "equivalent_wavevectors": 2, "frequency_cm-1": 4, "speed_km_per_s": 0.99, "lifetime_ps": 140, "percent_of_heat": 0.8}], "heat_capacity_weighted_anharmonic_linewidth_percent_of_frequency": 4.5, "cubic_forces_at_classical_thermal_displacements_percent_of_harmonic": 23, "four_phonon_percent_of_heat_carrying_phonons_scattering": 12, "tunnelling_percent_of_conductivity": 11}, "structure": {"cell": {"a": 4.105, "b": 6.654, "c": 8.613, "alpha": 106.85, "beta": 95.83, "gamma": 105.03}, "sites": [["Au", "2i", 0.1124, 0.2566, 0.0733], ["Te", "2i", 0.2982, 0.6941, 0.7063], ["Te", "2i", 0.516, 0.2215, 0.85], ["S", "2i", 0.1836, 0.2847, 0.6143]], "relaxed_in": "r²SCAN+rVV10", "starting_structure": "a calculated one from the Alexandria database"}, "ground_state": {"method": "r²SCAN+rVV10", "program": "dft", "energy_above_hull_meV_per_atom": 121, "magnetic_order": "none"}, "notes_on_the_results": {"notes": ["The direction of the lowest principal value lies 18° from the normal to a and b.", "In r²SCAN+rVV10 the crystal has no gap, or one of under 0.1 eV. Heat that electrons carry, which is most of a good metal's, is left out, and so is their scattering of phonons. In our test, InAs, InSb and black phosphorus, whose calculated gaps are under 0.1 eV, came within 13% of their measured conductivities. Cu, TiC and θ-TaN came within 15% of the lattice's part in published calculations that have that scattering, but W was 4 times as high. Al was about 2 to 3.5 times as high as published even without it. TiN, HfN, TaC and NbC, which were checked for their high values, were 4 to 9 times as high as published lattice parts.", "The conductivity would be 15% higher without four-phonon scattering, and 5% lower in the relaxation-time approximation.", "Our own correction for the longest sound waves, which phono3py's mesh samples poorly, gives 7% of the conductivity.", "The grains' walls are taken to scatter every phonon. The conductivity in grains includes 0.10 W/(m K) of tunnelling, which was calculated again with the walls' scattering added to the modes' widths. The values by axis within one grain include tunnelling.", "Tunnelling isn't calculated again for the mean values without four-phonon scattering and with one isotope of each element, but is held at 0.10 W/(m K).", "By the fitted force constants, the lowest optical mode at Γ is 32 cm⁻¹, with 66% of its kinetic energy on Te (34% on Te2 and 32% on Te1) and 29% on Au; and the lowest mode of the waves that double the cell, at q = (0, 0, 1/2), is 8 cm⁻¹, moving the atoms mostly along b, with 57% of its kinetic energy on Te (30% on Te2 and 26% on Te1) and 36% on Au. Under 40 cm⁻¹ the fit can be off by tens of cm⁻¹, and can hide a weak instability. A mode can be low because its atoms are heavy, so these shares needn't show which atom is held most loosely. But a separate calculation by frozen waves gave 3i cm⁻¹ for the lowest mode of the waves that double the cell. So at least one of the two calculations is off there, and the conductivity may be too.", "At 300 K its phonons are strongly damped. Heat then also shifts their frequencies, which is left out, and can change the value by a third or more.", "The fitted force constants give no imaginary phonon.", "Its harmonic spectrum, by frozen waves, leaves it unsettled whether any mode is imaginary. The lowest came out at 3i cm⁻¹ at q = (0, 0, 1/2)."]}, "run_times": {"this_property": ["Drawing of randomly displaced supercells: 1 s on 4 vCPUs (Intel Xeon).", "r²SCAN+rVV10 single point, 182 runs: from 13 s (24 atoms, 3×3×3 k-mesh) to 2.2 min (40 atoms, 48 k-points) on 16 vCPUs (Intel Xeon), summing to 92 min.", "phono3py and FourPhonon, phonon Boltzmann transport with three-phonon scattering and randomly sampled four-phonon processes, after a fit of force constants to given forces (8 atoms, 1,309 three-phonon q-points): 8.7 min on 16 vCPUs (AMD EPYC).", "Together these used 27 vCPU-hours."]}}